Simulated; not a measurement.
{"formula": "SnBi3", "space_group": "Pmmn", "property": "electric field gradients and quadrupole couplings", "method": {"name": "r²SCAN+rVV10", "program": "dft", "known_error": "In our tests on 74 crystals, 83 quadrupole couplings of various elements lay typically 10% from the measured ones, and within 25% four times in five, though small ones can be far off."}, "notes": ["The gradients are for atoms at rest. Vzz is the tensor's principal value of largest size. A coupling is the size of eQVzz/h, for the isotope's tabulated quadrupole moment Q (Stone, IAEA, INDC(NDS)-0833, 2021, and for Bi arXiv:2503.19488). A site's number counts its element's sites in the structure's order. The gradients are calculated with harder PAW data than usual, which can change the gradients at elements other than Bi by about a tenth.", "Spin–orbit coupling is left out, which can move the gradients at and beside Sn and Bi. In our tests it moved some heavy elements' by next to nothing, and Bi's in Bi₂Se₃ by over half."], "caution": "Some of these results are doubtful; see the notes after them.", "values": {"sites": {"Sn": {"Vzz_1e21_V_per_m2": 4.75, "asymmetry": 0.13}, "Bi1": {"Vzz_1e21_V_per_m2": -1.46, "asymmetry": 0.58, "Vzz_axis": "along a (towards a neighbouring Sn)", "isotope": "209Bi", "quadrupole_coupling_size_MHz": 14.9, "highest_NQR_line_MHz": 2.42}, "Bi2": {"Vzz_1e21_V_per_m2": -25.8, "asymmetry": 0.43, "Vzz_axis": "towards a neighbouring Sn", "isotope": "209Bi", "quadrupole_coupling_size_MHz": 263, "highest_NQR_line_MHz": 43.2}}}, "structure": {"origin_choice": 2, "cell": {"a": 6.276, "b": 8.856, "c": 4.811}, "sites": [["Sn", "2a", 0.25, 0.25, 0.026], ["Bi", "2b", 0.25, 0.75, 0.0394], ["Bi", "4e", 0.25, 0.0084, 0.4621]], "relaxed_in": "r²SCAN+rVV10", "starting_structure": "a calculated one from the Alexandria database"}, "ground_state": {"method": "r²SCAN+rVV10", "program": "dft", "energy_above_hull_meV_per_atom": 61, "magnetic_order": "none"}, "notes_on_the_results": {"notes": ["At Bi1, a coarser mesh of k-points changes the gradient by 14%.", "By Löwdin's projections, Bi1's p orbital along the axis of Vzz holds 1.04 electrons, and the two across it 1.03 each on average; Bi2's p orbital along the axis of Vzz holds 1.11 electrons, and the two across it 1.01 each on average. These counts move charge from anions to cations, so they compare only between sites with like neighbours, and to about 0.03 electron. In our tests an imbalance of under 0.2 electron followed the gradient poorly.", "At Sn, a coarser mesh of k-points may change the gradient by up to a quarter, or by 0.04 × 10²¹ V/m² where it is small.", "The remaining notes are on the crystal's structure and ground state.", "Spin–orbit coupling takes the ground state's density of states at the Fermi level from 0.42 to 0.57 per eV per atom."]}, "run_times": {"this_property": ["r²SCAN+rVV10 single point with electric field gradients, 2 runs (8 atoms, 800 eV cutoff): 53 s (700 k-points) and 76 s (1,512 k-points) on 16 vCPUs (Intel Xeon).", "r²SCAN+rVV10 single point (8 atoms, 336 k-points): 25 s on 16 vCPUs (Intel Xeon).", "Together these used 41 vCPU-minutes."]}}